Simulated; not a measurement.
{"formula": "CaTa4O11", "space_group": "P6_322", "property": "the electronic and static permittivities, Born charges and optical vibrations at Γ", "method": {"name": "the dielectric response, starting from the crystal as relaxed in r²SCAN+rVV10", "program": "our DFT code", "run_in": "r²SCAN+rVV10", "as_run": ["Our DFT code calculated the response to a field by perturbation theory in r²SCAN, and the vibrations at Γ from displacements in r²SCAN+rVV10, for the relaxed crystal."], "by_quantity": ["birefringence: r²SCAN, of the electrons alone, at long wavelengths; in size", "electronic permittivity: r²SCAN", "refractive index: r²SCAN, of the electrons alone, at long wavelengths"], "in_general": "Perturbation theory gives the electronic permittivity and, except in most magnets, the Born charges. Where it can't take the ground state's functional, another stands in. Harmonic vibrations give the ions' part. Against measurements, r²SCAN's electronic permittivity was typically 5% off (HSE06's 2%), at worst 31% high or 66% low, and the top frequency 3%. Across 120 crystals, r²SCAN's static permittivity was typically 4% off below 20, and 21% above. Our DFT code gives the electrons' response and force constants. A repeat uses VASP. Our own scripts take slopes where runs give only forces or Berry phases, impose symmetry and sum rules, find the modes, and apply Gonze and Lee's formulas."}, "notes": ["Our DFT code calculated the response to a field by perturbation theory in r²SCAN, and the vibrations at Γ from displacements in r²SCAN+rVV10, for the relaxed crystal."], "structure": {"cell": {"a": 6.204, "c": 12.269}, "sites": [["Ca", "2c", "1/3", "2/3", 0.25], ["Ta", "2d", "1/3", "2/3", 0.75], ["Ta", "6g", 0.6407, 0, 0], ["O", "4f", "1/3", "2/3", 0.0345], ["O", "6g", 0.2467, 0, 0], ["O", "12i", 0.0541, 0.4329, 0.656]], "relaxed_in": "r²SCAN+rVV10", "starting_structure": "a measured one from the Crystallography Open Database"}, "values": {"electronic_permittivity": "4.74 (in r²SCAN)", "static_permittivity": 35.8, "refractive_index": "2.176 (in r²SCAN)", "birefringence": "0.06 (in r²SCAN)", "lowest_optical_vibration_at_Γ_in_cm⁻¹": 63, "highest_vibration_at_Γ_without_the_longitudinal_shift_in_cm⁻¹": 910, "highest_vibration_at_Γ_with_the_longitudinal_shift_in_cm⁻¹": 914}, "notes_on_the_results": {"notes": ["Electronic permittivity ε∞, with the ions held: 4.65 in the plane of a and b and 4.91 along c, with a mean of 4.74. Well below the gap and above the vibrations, the mean gives a refractive index of 2.176, and the birefringence is 0.060, with the higher index for a field along c.", "Born charges in e, as means over directions: Ca +2.52, Ta1 +7.52 (principal values +6.28, +6.28 and +9.99), Ta2 +7.08 (principal values +6.17, +6.71 and +8.36), O1 −2.73 (principal values −3.35, −3.35 and −1.48), O2 −2.87 (principal values −5.43, −2.19 and −0.99), O3 −2.87 (principal values −5.59, −1.97 and −1.04).", "Static permittivity, with the ions free and the cell held: 30.0 in the plane of a and b and 47.3 along c, with a mean of 35.8. Of the 31.0 that the ions add to the mean, 5.84 comes from the vibration at 116 cm⁻¹ (kinetic energy 60% Ta, 22% Ca and 18% O), 4.98 from that at 175 cm⁻¹ (44% O, 44% Ca and 12% Ta) and 3.94 from that at 123 cm⁻¹ (55% Ta, 34% Ca and 11% O). The polar vibrations' mean frequency, weighted by what each adds and taken over inverse squares, is 169 cm⁻¹.", "Optical vibrations at Γ, without the longitudinal shift, run from 63 to 910 cm⁻¹, and number 93. The lowest one's kinetic energy is 90% Ta, and the highest one's 100% O. With the field that a long polar wave brings, the highest frequency in any direction is 914 cm⁻¹."]}, "run_times": {"this_calculation": ["Our DFT code, r²SCAN+rVV10 finite-difference Γ-point phonons with their ground state (32 atoms, 32 k-points): 4.1 min on 16 vCPUs (AMD EPYC).", "Our DFT code, r²SCAN DFPT permittivity and Born charges with their ground state (32 atoms, 32 k-points, further k-points of its own for the field's response): 23 s on 16 vCPUs (AMD EPYC).", "Together these used 72 vCPU-minutes."]}}